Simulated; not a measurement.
{"subject": "Diffusion of one Mo adatom on Ir(111) with a quarter monolayer of C", "series": ["Adatoms on Ir(111) with a quarter monolayer of C, in which the adatom changes", "Mo adatoms on Ir(111), with a quarter monolayer of an adsorbate, in which the adsorbate changes"], "substrate": "The cell has Ir₆₄C₄ and one adatom, in 10.84 × 10.84 Å at 60°, and is 23.5 Å high. It was cut from the fcc crystal (a = 3.834 Å in r²SCAN+rVV10), with close-packed rows along x, and its lowest 32 atoms are held. The added element's arrangement is a chosen model, p(2×2) and begun in the fcc hollows, and wasn't compared with others, such as mixed, clustered or misfitted ones. The clean slab was relaxed in each semilocal method, also from one random shake, which found nothing lower by over 0.02 eV. The lowest site's slab was also relaxed without its adatom. It ended under that clean slab, by 1.12 eV in r²SCAN+rVV10 (with atoms moved by up to 1.6 Å), 1.15 eV in PBEsol (with atoms moved by up to 1.6 Å) and 1.03 eV in RPBE (with atoms moved by up to 1.6 Å). So there adsorption energies count from that reconstructed layer, which this cell's size may select, and whose arrangement the site may or may not share. The clean surface's other values, the changes from it and the names of places are of the first structure. No other reconstruction was tried, whatever the real face does.", "method": {"r²SCAN+rVV10": "Plane-wave PAW in the DFT code, with a cutoff of 570 eV (the middle of a smooth one), 3 × 3 k-points centred on Γ, Gaussian smearing of 0.15 eV extrapolated to zero, and a dipole correction. Spin is collinear, with a free moment. Each site and saddle is converged to 0.03 eV/Å on DFT's own forces, and each saddle's DFT curvature along its path is negative or nearly zero, unless a doubt says otherwise. Forces had an SCF tolerance of 1e-6 eV an atom, which is looser than the default. Each energy had the default, and the program's search for lower electronic states.", "PBEsol": "Converged in the same way at its own lattice constant (-0.1%), with a cutoff of 420 eV. Its points began at r²SCAN+rVV10's, and it had no search of its own for other sites or paths.", "RPBE": "Converged in the same way at its own lattice constant (+1.4%), with a cutoff of 420 eV. r²SCAN+rVV10's points didn't give its barriers, so it had a search of its own, from those paths.", "search": "The learned potential PET-MAD-S v1.6.0 and then PET-OMat-S v1.0.0, corrected to this case's 80 r²SCAN+rVV10 points, proposed the structures. From 10 unlike places it found 36 sites and traced 204 paths between sites. Exchange with the surface's atoms isn't covered. Every energy here is DFT's, but which sites a saddle joins, and the stability of each point in other directions, rest on that corrected potential.", "left_out": "The energies have no zero-point or thermal part, and no spin–orbit coupling. The cell is neutral, and the surface has no defects but those named."}, "known_errors": ["No measurement on a strained, capped, alloyed or partly covered metal was compared. Against 87 measured barriers on flat faces, mostly of metals, r²SCAN+rVV10's median error is 26% (0.08 eV), more often too high than too low, which misses our mark of 20%. Between cases that share an adatom or a substrate and differ by over 0.1 eV, it has the right order in 169 of 186 pairs, with a mean error of 47% of the mean difference. The measurements have errors too, and those of different laboratories sometimes differ severalfold. On the 67 that all three have, the median errors are 25% in r²SCAN+rVV10, 26% in PBEsol and 19% in RPBE.", "Against 26 measured adsorption energies of metal atoms, nearly all on metals, r²SCAN+rVV10's median error is 26% (0.53 eV; always guessing the measured median gives 15%), and it binds too strongly in 21. That misses our mark of 10%.", "A harder search from other starts, begun on another potential, was made for 24 random cases of this sort. It changed none of 31 barriers by over 0.03 eV, and 2 more had a value in only one of the searches. Rearranged structures are only met by chance, and it met one over 0.1 eV below the usual search's lowest in 1 of those cases. In one its lowest site was 1.6 eV (20%) higher.", "In 15 random cases on flat metals, two more layers with a finer k-mesh and more vacuum changed barriers by a mean of 0.01 eV (2% of their mean size) and at most 0.03 eV, and adsorption energies by a mean of 0.04 eV (1% or less of their mean size) and at most 0.14 eV. In 1 case the larger cell gave no barrier. In one more the two cells' lowest sites were unlike structures, 2.8 eV apart.", "In 11 random cases on flat metals, a wider cell changed barriers by a mean of 0.01 eV (3% of their mean size) and at most 0.07 eV, and adsorption energies by a mean of 0.04 eV (1% of their mean size) and at most 0.11 eV. In one more the two cells' lowest sites were unlike structures, 1.1 eV apart."], "meanings": "An adsorption energy is from the clean slab and the free atom, and is negative where the atom binds. A barrier for hopping is the highest saddle on the lowest route that was found from the adatom's lowest site to a copy of it, less that site's energy. A structure counts as rearranged, and not as a site, if an atom of the slab has left its place, or if the adatom lies over 2 Å below where it would touch the slab from above (by covalent radii). The capping C isn't counted in that height, so a site may lie between the caps or under them. At a site the C may have moved to the next hollow, but not off the slab.", "doubts": ["Some of these results are doubtful; see the notes after them."], "energies_eV": {"barrier for hopping, in the easiest direction": {"r²SCAN+rVV10": 1.644, "PBEsol": 1.843, "RPBE": 1.738}, "adsorption energy": {"r²SCAN+rVV10": -5.622, "PBEsol": -6.613, "RPBE": -5.258}}, "agreement_between_methods": ["The barrier for hopping spans 0.199 eV among these 3 methods, or 11% of their mean size.", "The adsorption energy spans 1.355 eV among these 3 methods, or 23% of their mean size.", "They agree on the sign of each energy that more than one of them gives."], "rates_per_second": {"about": "At 25, 100, 250 and 400 °C, for crossing one copy of that saddle from the site that its barrier counts from, by transition-state theory with no tunnelling or recrossing. The prefactors haven't been checked against measurements, and an error of 0.1 eV in a barrier changes a rate 49-fold at 25 °C and 5.6-fold at 400 °C.", "hopping, in the easiest direction": {"prefactor": "6.2e12, 7.8e12, 1.1e13, 1.4e13 (assumed to be kT/h, so these rates may be tenfold off or more)", "r²SCAN+rVV10": "1.0e-15, 4.9e-10, 1.6e-3, 6.9e0", "PBEsol": "4.4e-19, 1.0e-12, 1.9e-5, 2.2e-1", "RPBE": "2.6e-17, 2.6e-11, 2.0e-4, 1.4e0", "fastest_over_slowest": "2.3e3, 4.9e2, 83, 31"}}, "routes_in_r²SCAN+rVV10": {"barrier for hopping, in the easiest direction": "Routes of this height span the whole plane. On the corrected potential one of them has 5 moves, of 2.5, 1.2, 0.6, 1.2 and 0.0 Å, and advances by (2.7, 4.7) Å. A move of under 0.3 Å is the surface's own rearrangement, such as a dimer's flip. At its highest saddle it is mostly the surface's atoms that move."}, "sites_and_saddles_in_r²SCAN+rVV10": {"lowest site": {"nearest_neighbours_A": "2 C at 1.95, 1 Ir at 2.64, 1 Ir at 2.66, 1 Ir at 2.76", "height_over_the_clean_slab's_outermost_atom_A": 1.09, "most_displaced_atom_of_the_slab": "C, by 1.59 Å, with its neighbours 1 Ir at 1.92, 1 Ir at 1.93, 1 Ir at 1.94 Å", "adatom's_Bader_charge_e": 1.16, "adatom's_Hirshfeld_moment_muB": 1.19, "cell's_moment_muB": 1.22, "change_in_the_work_function_eV": -1.32, "atoms_around_the_adatom_A": "Mo 0.00 0.00 0.00; C 1.49 0.93 -0.85; C -1.50 0.90 -0.86; Ir 1.37 -0.68 -2.16; Ir -1.41 -0.70 -2.15; Ir -0.01 1.80 -2.09; Ir -0.02 -2.93 -2.21; Ir 2.69 1.73 -2.14; Ir -2.72 1.72 -2.13"}, "saddle of the hop": {"energy_over_the_lowest_site_eV": 1.644, "nearest_neighbours_A": "1 C at 2.01, 1 Ir at 2.51, 1 C at 2.63, 1 Ir at 2.68, 1 Ir at 2.70", "height_over_the_clean_slab's_outermost_atom_A": 1.0, "most_displaced_atom_of_the_slab": "C, by 1.60 Å, with its neighbours 1 Ir at 1.99, 1 Mo at 2.01, 1 Ir at 2.06, 1 Ir at 2.08 Å", "adatom's_Bader_charge_e": 1.07, "adatom's_Hirshfeld_moment_muB": 2.13, "cell's_moment_muB": 2.24, "change_in_the_work_function_eV": -1.01, "adatom's_rough_share_of_the_motion_along_the_path": 0.03, "atoms_around_the_adatom_A": "Mo 0.00 0.00 0.00; C 1.62 0.90 -0.77; Ir -1.08 -0.71 -2.15; C -2.38 -0.87 -0.70; Ir 0.22 1.70 -2.06; Ir 1.60 -0.74 -2.06; Ir 0.27 -3.03 -2.01; Ir -2.47 1.71 -2.13; Ir 2.99 1.66 -2.00"}}, "in_the_other_searches": {"RPBE": {"lowest site": {"nearest_neighbours_A": "2 C at 1.96, 1 Ir at 2.67, 1 Ir at 2.69, 1 Ir at 2.78", "size_of_the_adatom's_moment_muB": 0.98}, "saddle of the easiest hop": {"nearest_neighbours_A": "1 C at 2.25, 1 Ir at 2.41, 1 C at 2.55, 1 Ir at 2.67, 1 Ir at 2.71", "size_of_the_adatom's_moment_muB": 1.55}}}, "clean_surface": {"work_function_eV": {"r²SCAN+rVV10": 5.77, "PBEsol": 5.72, "RPBE": 5.51}, "top_layer's_d_band_centre_from_the_Fermi_level_eV": {"r²SCAN+rVV10": {"Ir": -2.41}}}, "free_atom": {"moment_muB": {"r²SCAN+rVV10": 6.0, "PBEsol": 6.0, "RPBE": 6.0}}, "notes_on_the_results": {"doubts": ["The search in r²SCAN+rVV10 and RPBE stopped at its limit of paths or time, with rival routes untraced, so a barrier may be too high, and the direction that is called the easiest is only the easiest that was found.", "r²SCAN+rVV10 converged on a lower saddle than the one given, which the search's last paths don't include, so it may have missed a lower route.", "RPBE converged on a lower saddle than the one given, which the search's last paths don't include, so it may have missed a lower route."]}, "run_times": ["r²SCAN+rVV10 relaxation of a bulk metal in the DFT code (1 atoms): 12 s on 8 vCPUs (AMD EPYC).", "r²SCAN+rVV10 relaxation of a clean slab (68 atoms): 548 s on 16 vCPUs (AMD EPYC).", "search for sites and paths on the learned potential PET-MAD-S v1.6.0 (69 atoms): 159 s on 8 vCPUs (Intel Xeon).", "r²SCAN+rVV10 single points that steer the search in the DFT code, 16 runs (69 atoms): 149 to 1,948 s each on 16 vCPUs (AMD EPYC, AMD EPYC 9755, Intel Xeon, Intel Xeon 6975P-C).", "search for sites and paths on the learned potential PET-OMat-S v1.0.0, corrected to the DFT points so far (69 atoms): 2,060 s on 8 vCPUs (Intel Xeon).", "search for sites and paths on the learned potential PET-OMat-S v1.0.0, corrected to the DFT points so far, 13 runs (69 atoms): 1,662 to 8,792 s each on 16 vCPUs (AMD EPYC, Intel Xeon).", "r²SCAN+rVV10 points that settle a minimum, and its search for lower states, in the DFT code (69 atoms): 671 s on 16 vCPUs (AMD EPYC).", "r²SCAN+rVV10 points that settle a saddle, and its search for lower states, in the DFT code, 11 runs (69 atoms): 935 to 3,202 s each on 16 vCPUs (AMD EPYC, Intel Xeon).", "r²SCAN+rVV10 single point of a clean slab, with the search for lower states, in the DFT code (68 atoms): 1,200 s on 16 vCPUs (Intel Xeon).", "r²SCAN+rVV10 states of a free atom in the DFT code (1 atoms): 34 s on 8 vCPUs (AMD EPYC).", "PBEsol relaxation of a bulk metal in the DFT code (1 atoms): 8 s on 8 vCPUs (AMD EPYC).", "PBEsol relaxation of a clean slab, 2 runs (68 atoms): 50 to 754 s each on 16 vCPUs (Intel Xeon).", "PBEsol single point of a clean slab, with the search for lower states, in the DFT code (68 atoms): 296 s on 16 vCPUs (Intel Xeon).", "PBEsol states of a free atom in the DFT code (1 atoms): 10 s on 8 vCPUs (AMD EPYC).", "PBEsol points that settle a minimum, and its search for lower states, in the DFT code (69 atoms): 986 s on 16 vCPUs (Intel Xeon).", "PBEsol points that settle a saddle, and its search for lower states, in the DFT code, 3 runs (69 atoms): 442 to 936 s each on 16 vCPUs (AMD EPYC, Intel Xeon).", "RPBE relaxation of a bulk metal in the DFT code (1 atoms): 9 s on 8 vCPUs (AMD EPYC).", "RPBE relaxation of a clean slab, 2 runs (68 atoms): 33 to 386 s each on 16 vCPUs (AMD EPYC).", "RPBE single point of a clean slab, with the search for lower states, in the DFT code (68 atoms): 338 s on 16 vCPUs (Intel Xeon 6975P-C).", "RPBE states of a free atom in the DFT code (1 atoms): 9 s on 8 vCPUs (AMD EPYC).", "RPBE points that settle a minimum, and its search for lower states, in the DFT code (69 atoms): 353 s on 16 vCPUs (Intel Xeon).", "RPBE points that settle a saddle, and its search for lower states, in the DFT code, 9 runs (69 atoms): 354 to 1,170 s each on 16 vCPUs (AMD EPYC, AMD EPYC 9755, Intel Xeon, Intel Xeon 6975P-C).", "RPBE single points that steer the search in the DFT code, 15 runs (69 atoms): 103 to 576 s each on 16 vCPUs (AMD EPYC, AMD EPYC 9755, Intel Xeon, Intel Xeon 6975P-C).", "r²SCAN+rVV10 relaxation of a clean slab (68 atoms): 22 s on one H100.", "r²SCAN+rVV10 single point of a clean slab, with the search for lower states, in the DFT code (68 atoms): 34 s on one H100.", "PBEsol relaxation of a clean slab (68 atoms): 17 s on one H100.", "PBEsol single point of a clean slab, with the search for lower states, in the DFT code (68 atoms): 28 s on one H100.", "RPBE relaxation of a clean slab (68 atoms): 12 s on one H100.", "RPBE single point of a clean slab, with the search for lower states, in the DFT code (68 atoms): 24 s on one H100."]}